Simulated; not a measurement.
{"formula": "Tl2CaNpS4", "space_group": "P2/m", "property": "Mössbauer parameters", "of": {"nucleus": "237Np"}, "method": {"name": "r²SCAN+rVV10", "program": "dft", "known_error": "In our tests its isomer shifts missed 6 measured ones by 6 mm/s on average, of a range of 92."}, "notes": ["The parameters are for atoms at rest. They are calculated with harder PAW data than usual. Velocities are for the γ ray of 59.54 keV. The coupling is eQVzz, for the ground level's tabulated quadrupole moment Q of +3886 mb (Stone, IAEA, INDC(NDS)-0833, 2021).", "The isomer shift is against NpAl₂, from the density at the nucleus by a straight line that is fitted to the measured shifts of 6 sites. So few sites, of which only one is in a metal, make the known error itself unsure. The one of Np(VI) was missed by 16 mm/s when it was left out of the fit. We haven't compared this nucleus's calculated couplings with measured ones.", "Spin–orbit coupling is left out, which can move the gradients at and beside Tl and Np. In our tests it moved some heavy elements' by next to nothing, and Bi's in Bi₂Se₃ by over half.", "The gradients are those of the magnetic state, whose order, uneven filling of the orbitals or slight distortion can give a site a gradient or an asymmetry that the structure's symmetry forbids.", "The remaining notes are on the crystal's structure and ground state.", "A partly filled 5f shell has several states in r²SCAN, and a calculation can end in one that is up to 0.1 eV per atom above the lowest, with another gap and another ranking of the magnetic orders.", "The ground state's moments on neptunium are the spins alone, without the orbital moments that spin–orbit coupling brings. The real moments on neptunium, and their order, may be quite different, or they may vanish.", "r²SCAN puts the filled 5f levels of neptunium too high and the empty ones too low, so the real gap may be much wider than r²SCAN's.", "r²SCAN+rVV10 can choose the wrong magnetic order, or give one to a crystal that really has none."], "values": {"sites": {"Np": {"isomer_shift_mm_per_s": -3, "quadrupole_coupling_mm_per_s": null}}}, "structure": {"cell": {"a": 6.965, "b": 4.068, "c": 7.765, "beta": 107.36}, "sites": [["Tl", "1a", 0, 0, 0], ["Tl", "1e", 0.5, 0.5, 0], ["Ca", "1f", 0, 0.5, 0.5], ["Np", "1g", 0.5, 0, 0.5], ["S", "2m", 0.2504, 0, 0.7004], ["S", "2n", 0.2775, 0.5, 0.2991]], "relaxed_in": "r²SCAN+rVV10", "starting_structure": "a calculated one from the Alexandria database"}, "ground_state": {"method": "r²SCAN+rVV10", "program": "dft", "energy_above_hull_meV_per_atom": 16, "magnetic_order": "antiferromagnetic"}, "notes_on_the_results": {"notes": ["At Np the calculation gives a quadrupole coupling eQVzz of +21.80 mm/s, from Vzz = +11.1 at 82° to its shortest bond (to S) and η = 0.29, with Vzz in 10²¹ V/m².", "No quadrupole coupling is given as a value, since the f shell may be partly filled, and this calculation can't be relied on for which of its orbitals are filled.", "No hyperfine field is given, since at Np it usually comes mostly from the 5f electrons' orbital moment, which needs spin–orbit coupling."]}, "run_times": {"this_property": ["r²SCAN+rVV10 single point with electric field gradients (16 atoms, 100 k-points, spin-polarised, 800 eV cutoff): 5.6 min on 16 vCPUs (Intel Xeon)."]}}